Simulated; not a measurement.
{"formula": "YAgGe2S6", "space_group": "C2/c", "property": "elastic stiffness", "method": {"name": "r²SCAN, from the stresses under small strains with the atoms relaxed, at 0 K", "program": "dft", "known_error": "In our tests of r²SCAN on semiconductors and insulators without moments, the bulk modulus was typically 6% from the measured one (167 crystals), and the shear modulus 4%, mostly too high (57)."}, "notes": ["The remaining notes are on the crystal's structure and ground state.", "r²SCAN puts Cu's and Ag's filled d levels too high, so such a compound's gap is typically 0.6 to 1.1 eV too narrow, and can close."], "caution": "Some of these results are doubtful; see the notes after them.", "values": {"bulk_modulus_GPa": null, "shear_modulus_GPa": null, "young_modulus_GPa": null, "poisson_ratio": null, "elastically_stable": null, "elastic_constants_GPa": null, "density_g_per_cm3": 3.84}, "structure": {"cell": {"a": 12.681, "b": 11.615, "c": 6.563, "beta": 107.02}, "sites": [["Ag", "4e", 0, 0.2192, 0.25], ["Y", "4e", 0, 0.6219, 0.25], ["Ge", "8f", 0.2006, 0.0761, 0.7581], ["S", "8f", 0.1169, 0.4282, 0.1575], ["S", "8f", 0.1308, 0.07, 0.0356], ["S", "8f", 0.1374, 0.2418, 0.6096]], "relaxed_in": "r²SCAN", "starting_structure": "a calculated one from the Alexandria database"}, "ground_state": {"method": "r²SCAN", "program": "dft", "energy_above_hull_meV_per_atom": 56, "magnetic_order": "none"}, "notes_on_the_results": {"notes": ["A strain of about 1% moves atoms by up to 0.26 Å, too far for the stresses to be taken as linear in it, so there are no reliable elastic constants. The crystal is very soft along that motion, or unstable. Atoms of the site Ag move furthest, one of them roughly along a, under the strain ε₂ = +1%, ε₄ = −1.5% (x along a and y in the plane of a and b).", "A linear fit to the stresses all the same gives, in GPa, C₁₁ = 85.5, C₁₂ = 34.6, C₁₃ = 30.2, C₂₂ = 54.1, C₂₃ = 36.0, C₃₃ = 86.6, C₄₄ = 8.7, C₅₅ = 10.7, C₆₆ = 21.5, C₁₅ = 9.1, C₂₅ = 2.1, C₃₅ = 6.0, C₄₆ = −4.4 (atoms relaxed under strains of about 1%, x along a and y in the plane of a and b). Hill's mean of those gives a bulk modulus of 45.5 GPa and a shear modulus of 14.5 GPa. These numbers may be far off, and don't count as results."]}, "run_times": {"this_property": ["r²SCAN relaxation in a fixed cell for the elastic constants, 8 runs (20 atoms, 45 k-points): from 15 s (7 steps) to 2.3 min (9 steps) on 16 vCPUs, summing to 6.2 min."]}}